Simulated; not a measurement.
{"formula": "Ni3PdO6", "space_group": "R3", "property": "relaxed structure and formation energy", "method": {"name": "r²SCAN+U (U = 2.4 eV on Ni)", "program": "dft", "known_error": "On oxides and halides with a U in our tests, it missed measured formation enthalpies by 0.03 eV per atom and volumes by 1% on average. Its competing phases and elements may have used any of our builds. Put on one zero, their energies agreed within 0.13 meV per atom in nine of ten, but about one magnetic run in fifty ended in another state."}, "notes": ["A learned potential took the relaxation's first steps, and DFT finished it. No distortion of lower symmetry was looked for, except any that an order of spins or orbitals brings, so the crystal may be unstable against one.", "The hull is built from a list of measured and predicted phases of these elements, in the same method. Most of those were relaxed by a learned potential and then loosely by DFT, which in a few left the potential's cell as it was.", "The energies of the metals with a U, and of O₂, F₂ and Cl₂, each have a shift that is fitted to measured formation enthalpies.", "A label such as Ni1 counts that element's sites, in the structure's order.", "The formation energy is relative to Ni's fitted energy, fcc Pd (ferromagnetic in r²SCAN, unlike the real metal; the moments lower that metal by about 10 meV per Pd atom) and O₂'s fitted energy.", "Our list of phases has no other structure of this formula, so none was compared.", "In our tests on oxides of divalent Mn or Ni, the gap in r²SCAN with a U was mostly too narrow, by up to 1.8 eV.", "r²SCAN+U can choose the wrong magnetic order, or give one to a crystal that really has none."], "caution": "Some of these results are doubtful; see the notes after them.", "values": {"formation_energy_eV_per_atom": -0.903, "energy_above_hull_meV_per_atom": 27, "band_gap_eV": 0.4, "gap_is_direct": true, "least_direct_gap_eV": 0.4, "density_g_per_cm3": 6.48, "volume_Å3_per_atom": 9.69, "magnetic_order": "ferromagnetic", "kind_of_order_is_decided_in_this_method": true, "net_moment_μB_per_formula_unit": 4.0, "dimensions_of_bonding": 3, "is_polar": true, "nearest_neighbours_Å": {"Ni–O": 1.9, "Pd–O": 1.99}, "neighbours": {"Ni1": "6 O (3 at 1.90 and 3 at 1.91 Å) [NiO₆ octahedron, angles 84 to 96°]", "Ni2": "6 O (3 at 1.99 and 3 at 2.09 Å) [NiO₆ octahedron, angles 75 to 103°]", "Ni3": "6 O (3 at 1.96 and 3 at 2.13 Å) [NiO₆ octahedron, angles 79 to 101°]", "Pd": "6 O (3 at 1.99 and 3 at 2.00 Å) [PdO₆ octahedron, angles 82 to 99°]", "O1": "3 Ni (1 at 1.90, 1 at 1.96 and 1 at 2.09 Å) and 1 Pd at 2.00 Å", "O2": "3 Ni (1 at 1.91, 1 at 1.99 and 1 at 2.13 Å) and 1 Pd at 1.99 Å"}, "shortest_distances_of_other_pairs_Å": {"Ni–Ni": 2.68, "Ni–Pd": 2.69}, "lowest_mixture_of_other_formulas": [{"formula": "NiPdO3", "space_group": "R-3", "share_of_atoms": 0.5, "formation_energy_eV_per_atom": -0.86, "structure_is_by_analogy": true}, {"formula": "Ni7O8", "space_group": "Fm-3m", "share_of_atoms": 0.429, "formation_energy_eV_per_atom": -1.166, "structure_is_from": "our own calculations"}, {"formula": "O2", "share_of_atoms": 0.071}], "energy_above_that_mixture_meV_per_atom": 27}, "structure": {"cell": {"a": 4.979, "c": 13.544}, "sites": [["Ni", "3a", 0, 0, 0], ["Ni", "3a", 0, 0, 0.1977], ["Ni", "3a", 0, 0, 0.4869], ["Pd", "3a", 0, 0, 0.6855], ["O", "9b", 0.0015, 0.2972, 0.0887], ["O", "9b", 0.0224, 0.6983, 0.5941]], "relaxed_in": "r²SCAN+U (U = 2.4 eV on Ni)", "before_relaxation": {"source": "a calculated one from the Alexandria database", "space_group": "R3", "cell": {"a": 5.065, "c": 13.671}, "sites": [["Ni", "3a", 0, 0, 0], ["Ni", "3a", 0, 0, 0.1992], ["Ni", "3a", 0, 0, 0.4937], ["Pd", "3a", 0, 0, 0.6913], ["O", "9b", 0.0014, 0.3033, 0.0949], ["O", "9b", 0.0115, 0.701, 0.5955]]}}, "notes_on_the_results": {"notes": ["Through its 6 O, Ni1 shares a face with 1 Ni, edges with 3 Pd, and corners with 9 Ni (Ni–O–Ni 122 to 138°). Through its 6 O, Ni2 shares a face with 1 Ni, edges with 3 Ni, and corners with 3 Ni (Ni–O–Ni 122°) and 6 Pd. Through its 6 O, Ni3 shares a face with 1 Pd, edges with 3 Ni, and corners with 6 Ni (Ni–O–Ni 133 to 138°) and 3 Pd. Through its 6 O, Pd shares a face with 1 Ni, edges with 3 Ni, and corners with 9 Ni.", "The relaxed crystal is itself among the listed phases, one from Alexandria.", "The gap depends on the magnetic order: on the k-points of the final runs in r²SCAN+U, an order with opposed spins at +1.2 meV per Ni has a gap about 0.3 eV wider than the given order's.", "Occupations of the d shells' natural orbitals, out of 1 for each spin, with U = 2.4 eV on Ni: Ni1, majority 1.00 × 3, 0.69 × 2 and minority 1.00, 0.99 × 2, 0.38 × 2; Ni2, majority 0.99 × 3, 0.98 × 2 and minority 0.99 × 3, 0.17 × 2; Ni3, majority 0.99 × 3, 0.96 × 2 and minority 0.99 × 3, 0.17 × 2.", "The electrons with a U may settle in several states, and this is the lowest that a search found in this cell.", "The band gap is direct, at a point near k = (0.39, −0.14, 0.8). Both edges of the gap belong to the majority spin. Here k is in the reciprocal axes of the conventional cell."]}, "run_times": {"relaxation_and_ground_state": ["The learned potential PET-OMat, first guess at the structure, which DFT may not use (10 atoms): 6 s on 4 vCPUs (Intel Xeon).", "r²SCAN+U single point, 18 runs (10 atoms): from 10 s (4×4×4 k-mesh, spin-polarised, light settings) to 36 s (432 k-points, spin-polarised) on 4 vCPUs (AMD EPYC), summing to 7.3 min.", "r²SCAN+U single point, 14 runs (spin-polarised): from 12 s (20 atoms, 108 k-points, light settings) to 64 s (20 atoms, 256 k-points) on 16 vCPUs (AMD EPYC), summing to 6.7 min.", "r²SCAN+U search for the lowest filling of the orbitals, 3 runs (10 atoms, spin-polarised, light settings): from 10 s (3×3×3 k-mesh) to 41 s (25 k-points) on 4 vCPUs (AMD EPYC), summing to 65 s.", "r²SCAN+U relaxation, 5 runs (spin-polarised): from 23 s (20 atoms, 108 k-points, 7 steps) to 47 s (20 atoms, 60 k-points, 6 steps) on 16 vCPUs (AMD EPYC), summing to 2.8 min.", "r²SCAN+U single point, 2 runs (10 atoms, 6×6×6 k-mesh, spin-polarised, light settings): 47 to 66 s each on 4 vCPUs (AMD EPYC).", "r²SCAN+U single point (20 atoms, 108 k-points, spin-polarised, light settings): 45 s on 16 vCPUs (AMD EPYC).", "r²SCAN+U single point with band energies, 3 runs (10 atoms, 8×8×8 k-mesh, spin-polarised): from 17 s (bands at 59 k-points) to 26 s (bands at 249 k-points) on 16 vCPUs (AMD EPYC), summing to 60 s.", "Together these used 3.7 vCPU-hours."]}}